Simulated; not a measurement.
{"formula": "Y6SnTe5", "space_group": "C2/m", "property": "orbital make-up of the electronic states", "method": {"name": "r²SCAN+rVV10, with Löwdin's projections of the states", "program": "our DFT code", "known_error": "In our tests on 61 crystals, our DFT code and VASP agreed within 0.05 eV on a centre and 1 point on a share nine times in ten, but another choice of orbitals often changes a share by 10 to 60% of itself, and typically moves a centre by 0.1 eV, or by 0.3 for an early metal's d and 0.7 for a metal's p."}, "notes": ["Our DFT code projects the states on free atoms' orbitals, made orthogonal by Löwdin's method, and our own script averages over energy, so counts and shares are approximate.", "A shell's centre is the mean energy of the middle 80% of its filled states, over all its element's atoms, and its marks are the means around their 10% and 90% points. Its count includes its share of the bonds, so a formally empty shell has one too.", "Energies are from the Fermi level, and states are counted down to −17 eV. A shell may have gaps between its marks, so its centre is a mean and needn't be a level. Weight in a distant band can pull a mark far out, and the centre too.", "Densities of states are of both spins, and are converged to about 5%, except beside narrow peaks and in dips. Those at the Fermi level are averaged over about 0.1 eV, so beside a steep edge they take in its tail.", "The rest of the states lies in shells that aren't named, such as most elements' outer s, or in no orbital, as between the atoms. Most metals' empty p shells aren't projected on, so their neighbours' counts and shares take in part of that weight.", "The d shell of Y is wide enough to take in part of the neighbours' states, so its weight in the filled states and at the Fermi level can be too high.", "These states are calculated without spin–orbit coupling, which would split Sn 5p and Te 5p."], "values": {"filled_shells": {"Y 4d": {"electrons_per_atom": 2.2, "centre_eV": null, "lower_mark_eV": null, "upper_mark_eV": -0.3}, "Sn 5s": {"electrons_per_atom": 1.3, "centre_eV": -7.95, "lower_mark_eV": -8.1, "upper_mark_eV": -6.4}, "Sn 5p": {"electrons_per_atom": 3.3, "centre_eV": -2.22, "lower_mark_eV": -4.1, "upper_mark_eV": -1.8}, "Te 5s": {"electrons_per_atom": 1.6, "centre_eV": -12.88, "lower_mark_eV": -13.2, "upper_mark_eV": -12.6}, "Te 5p": {"electrons_per_atom": 4.5, "centre_eV": -4.56, "lower_mark_eV": -5.7, "upper_mark_eV": -3.5}}, "states_at_the_fermi_level_per_eV_per_atom": 0.46, "mean_states_per_eV_per_atom_in_ranges_from_the_fermi_level": {"−1.5 to 0 eV": 0.22, "−0.3 to 0 eV": 0.41, "0 to 0.3 eV": 0.5, "0 to 1.5 eV": 0.82}, "shares_at_the_fermi_level_percent": {"Y 4d": 84, "Te 5p": 7, "Sn 5p": 2, "Te 5s": 1, "the rest": 7}, "states_at_the_fermi_level_per_eV_per_atom_of_its_element": {"Y 4d": 0.78, "Sn 5s": 0.005, "Sn 5p": 0.11, "Te 5s": 0.006, "Te 5p": 0.074}}, "structure": {"cell": {"a": 7.548, "b": 13.055, "c": 7.547, "beta": 109.44}, "sites": [["Y", "4i", 0.2398, 0, 0.7543], ["Y", "8j", 0.2417, 0.162, 0.2425], ["Sn", "2a", 0, 0, 0], ["Te", "2d", 0, 0.5, 0.5], ["Te", "4g", 0, 0.3344, 0], ["Te", "4h", 0, 0.1708, 0.5]], "relaxed_in": "r²SCAN+rVV10", "starting_structure": "a calculated one from the Alexandria database"}, "ground_state": {"method": "r²SCAN+rVV10", "program": "our DFT code", "energy_above_hull_meV_per_atom": 6, "magnetic_order": "none"}, "notes_on_the_results": {"notes": ["Part of Y 4d lies far down, among the s bands, which pull its lower mark down to −8.7 eV, and can pull its centre too, which comes out at −3.27 eV, so neither is given as a value.", "Within 1.5 eV of the Fermi level the density of states, per eV and atom and averaged over about 0.1 eV, is highest (1.38) at the upper end of that range. Within 1.5 eV of the Fermi level it is lowest (0.043) at the lower end of that range."]}, "run_times": {"this_property": ["Our DFT code, r²SCAN+rVV10 single point with density of states (12 atoms, 180 k-points, 1,089-point k-mesh for the density of states): 75 s on 16 vCPUs (AMD EPYC)."]}}